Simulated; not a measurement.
{"formula": "ErCl3", "space_group": "C2/m", "property": "relaxed structure and ground state", "method": {"name": "BEEF-vdW", "program": "VASP 6.6.1", "in_general": "The crystal is relaxed with density functional theory in VASP, a plane-wave PAW code, using BEEF-vdW, a nonlocal van der Waals functional that was trained on molecules, solids and surfaces, with spin. DFT starts from a learned potential's guess (PET-MAD or PET-OMat) where that lies near the starting structure, and from the starting structure too where the guess goes far. A few collinear magnetic orders are tried wherever a moment survives, and the relaxation keeps the starting symmetry unless such an order lowers it. All this is at 0 K, for perfectly ordered crystals, without zero-point energy, spin–orbit coupling or a Hubbard U. VASP gives the energies, forces and stresses, and our own optimiser moves the atoms and the cell, with the stress corrected for the finite cutoff.", "caveats": ["Holding 4f in the core can leave false steps in formation energy against La and Lu, which keep it in the valence. We haven't measured them in BEEF-vdW. A frozen 4f shell overstates the lanthanides' contraction. In our r²SCAN tests against measured cells, insulators' volumes were typically 2% too large with Pr or Nd and 1 to 2% too small with Dy to Tm, against 0.5% too large with Y, La or Lu.", "Our PAW files hold the 4f electrons of Er in the core, as those of a trivalent ion, so its 4f moments and levels are left out unless a method treats that shell by name."]}, "notes": ["Er is calculated as trivalent, with its 4f electrons held in the core, so their moment and levels are left out.", "Holding 4f in the core can leave false steps in formation energy against La and Lu, which keep it in the valence. We haven't measured them in BEEF-vdW. A frozen 4f shell overstates the lanthanides' contraction. In our r²SCAN tests against measured cells, insulators' volumes were typically 2% too large with Pr or Nd and 1 to 2% too small with Dy to Tm, against 0.5% too large with Y, La or Lu."], "values": {"volume_Å3_per_atom": 31.93, "density_g_per_cm3": 3.56, "formation_energy_eV_per_atom": -2.452, "band_gap_eV": 5.03, "least_direct_gap_eV": 5.07, "magnetic_order_without_4f_moments": "none"}, "structure": {"cell": {"a": 6.892, "b": 11.896, "c": 6.643, "beta": 110.31}, "sites": [["Er", "4g", 0, 0.1664, 0], ["Cl", "4i", 0.2124, 0, 0.2412], ["Cl", "8j", 0.2411, 0.1806, 0.766]], "relaxed_in": "BEEF-vdW", "starting_structure": "a measured one from the Crystallography Open Database", "before_relaxation": {"space_group": "C2/m", "cell": {"a": 6.804, "b": 11.746, "c": 6.319, "beta": 110.85}, "sites": [["Er", "4g", 0, 0.1662, 0], ["Cl", "4i", 0.2199, 0, 0.2475], ["Cl", "8j", 0.2411, 0.1776, 0.7537]]}}, "measured": ["Measured at an unlisted temperature: a = 6.804 Å, b = 11.746 Å, c = 6.319 Å and β = 110.85° (European Physical Journal B, 2000; COD 6000034). The relaxed volume is 8.2% larger. In the measured cell, the relaxed fractional coordinates put every atom within 0.09 Å of its measured place."], "notes_on_the_results": {"notes": ["Relaxed ErCl₃: space group C2/m, 8 atoms in the primitive cell, 31.93 Å³ per atom, 3.56 g/cm³", "Neighbours: Er has 6 Cl (2 at 2.64 and 4 at 2.65 Å) [ErCl₆ octahedron, angles 82 to 94°]. Cl1 has 2 Er at 2.65 Å (97° apart). Cl2 has 2 Er at 2.64 and 2.65 Å (98° apart). The shortest Er–Er distance is 3.96 Å.", "The strongest bonds, judged by their lengths, form layers, and the shortest contact between those is Cl–Cl at 3.92 Å.", "DFT ends in this structure both from the starting structure and from a learned potential's guess.", "Formation energy: −2.452 eV per atom, from hcp Er (space group P6_3/mmc) and Cl₂ molecules.", "Magnetism: no moments survive from a start with parallel spins. Er's 4f moment is left out, since its 4f electrons are held in the core.", "Band gap (BEEF-vdW): 5.03 eV, indirect, from a point near k = (0, 0.22, 0) to the zone-boundary point k = (0, 1, 0). The least direct gap is 5.07 eV, at the zone-boundary point k = (0, 1, 0). Here k is in the reciprocal axes of the conventional cell."]}, "run_times": {"this_calculation": ["VASP, BEEF-vdW single point, 2 runs (8 atoms, 3×3×3 k-mesh, spin-polarised, light settings): 46 to 51 s each on 16 vCPUs (AMD EPYC).", "The learned potential PET-OMat, finite-difference Hessian to precondition DFT's relaxation, 4 runs (8 atoms): 8 to 12 s each on 4 vCPUs (AMD EPYC), summing to 41 s.", "VASP, BEEF-vdW relaxation, 4 runs (8 atoms): from 91 s (3×3×3 k-mesh, 3 steps) to 4.3 min (3×3×3 k-mesh, 6 steps) on 16 vCPUs, summing to 12 min.", "VASP, BEEF-vdW single point with band energies (8 atoms, 36 k-points, bands at 113 k-points): 2.6 min on 16 vCPUs (AMD EPYC).", "Together these used 4.3 vCPU-hours."]}}